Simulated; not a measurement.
{"formula": "CuAlTe2", "space_group": "Pm", "property": "Pockels effect", "method": {"name": "r²SCAN perturbation theory for χ⁽²⁾, the Raman tensors and the Born charges, and r²SCAN+rVV10 finite displacements for the vibrations at Γ, in a clamped cell at 0 K and at low optical frequency", "program": "The DFT code, with our own scripts for combining those by Veithen, Gonze and Ghosez's formula", "known_error": "The error of these figures isn't known, since our tests against measurement counted no such run."}, "notes": ["Copper's filled 3d levels lie too high in r²SCAN, which often makes the gap far too narrow, so the electrons' response may be several times too large.", "The values leave out spin–orbit coupling.", "The remaining notes are on the crystal's structure and ground state.", "r²SCAN+rVV10 puts Cu's and Ag's filled d levels too high, so such a compound's gap is typically 0.6 to 1.1 eV too narrow, and can close.", "With spin–orbit coupling a gap in r²SCAN+rVV10 is usually too narrow, so it needn't be nearer the real one than the gap without."], "caution": "Some of these results are doubtful; see the notes after them.", "structure": {"cell": {"a": 4.091, "b": 4.085, "c": 6.309, "beta": 90.81}, "sites": [["Cu", "1a", 0, 0, 0], ["Al", "1b", 0.4561, 0.5, 0.9987], ["Te", "1a", 0.4845, 0, 0.7301], ["Te", "1b", 0.9565, 0.5, 0.2677]], "relaxed_in": "r²SCAN+rVV10", "starting_structure": "a calculated one from the Alexandria database"}, "values": {"largest_r_pm_per_V": null, "largest_n3r_pm_per_V": null, "largest_n3r_over_the_permittivity_along_the_field_pm_per_V": null}, "ground_state": {"method": "r²SCAN+rVV10", "program": "dft", "energy_above_hull_meV_per_atom": 55, "magnetic_order": "none"}, "notes_on_the_results": {"notes": ["This run failed a check, so its figures are only in these notes, as calculated, and aren't given as values. The polar vibrations' springs are so weak, above all that of the one at 21 cm⁻¹, that an error of 0.06 eV/Å² in the force constants could change the result by more than a quarter. That vibration's kinetic energy is 68% Te and 26% Cu.", "The electrons' response keeps r²SCAN's own gap, which is about 1.1 eV on its k-mesh, though a mesh can miss the band edges. The cell is clamped, as above its acoustic resonances, so the part that a piezoelectric strain adds is left out.", "r in pm/V, with its electrons' and its ions' parts in brackets, and x, y and z along a, b and c: r₄₂ = +6.91 (+1.51, +5.40), r₅₁ = −3.80 (−1.23, −2.57), r₃₁ = −1.53 (−1.15, −0.38), r₂₃ = +1.12 (+1.25, −0.12), r₅₃ = −1.01 (−0.90, −0.11), r₆₂ = −0.91 (−0.19, −0.71), and the other independent entries are smaller.", "The largest coefficient for any polarisation of the light and direction of the field is 7.01 pm/V, for light polarised at θ = 45° from z and φ = 96° from x, and a field at θ = 84° from z and φ = 93° from x. The clamped permittivity along that field is 12.0.", "Of that coefficient, taken as positive, the electrons give +1.61 pm/V and the ions +5.40. The ions' largest part comes from the vibration at 21 cm⁻¹ (+5.26 pm/V, with its kinetic energy 68% on Te and 26% on Cu). An assumed error of 0.06 eV/Å² in the force constants could change the largest r by about 2.19 pm/V.", "The electrons' refractive index n at low frequency is 2.578 for light polarised at θ = 8° from z and φ = 0° from x; 2.848 along b; 2.869 at θ = 82° from z and φ = 180° from x (x lies along a, and z is normal to a and b). A field E changes the refractive index n by −n³rE/2.", "The product n³r reaches 142 pm/V, for about the same light and field as r.", "The ratio of n³r to the clamped permittivity along the field reaches 12.2 pm/V, for light polarised at θ = 52° from z and φ = 104° from x, and a field at θ = 60° from z and φ = 87° from x. There n is 2.746, the clamped permittivity is 10.8, and r is 6.33 pm/V, of which the electrons give +1.71 pm/V and the ions +4.62. The ions' largest part comes from the vibration at 21 cm⁻¹ (+4.48 pm/V, with its kinetic energy 68% on Te and 26% on Cu). An assumed error of 0.06 eV/Å² in the force constants could change the r in the largest n³r over the permittivity by about 1.87 pm/V.", "The remaining notes are on the crystal's structure and ground state.", "The crystal lies 55 meV per atom above another structure of this formula, a measured one (COD 1542203) in space group I-42d."]}, "run_times": {"this_property": ["r²SCAN DFPT Raman tensors and χ⁽²⁾ with their ground state (4 atoms, 144 k-points, 1,521-point k-mesh for the density and further k-points of its own for the field's response): 7.1 min on 16 vCPUs (AMD EPYC).", "r²SCAN+rVV10 finite-difference Γ-point phonons with their ground state (4 atoms, 216 k-points): 34 s on 16 vCPUs (AMD EPYC).", "r²SCAN DFPT permittivity and Born charges with their ground state (4 atoms, 216 k-points, 1,000-point k-mesh for the density and further k-points of its own for the field's response): 34 s on 16 vCPUs (AMD EPYC).", "Together these used 2.2 vCPU-hours."]}}